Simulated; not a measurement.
{"formula": "Nb2ZnAl3", "space_group": "P6_3/mmc", "property": "orbital make-up of the electronic states", "method": {"name": "r²SCAN, with Löwdin's projections of the states", "program": "our DFT code", "known_error": "In our tests on 61 crystals, our DFT code and VASP agreed within 0.05 eV on a centre and 1 point on a share nine times in ten, but another choice of orbitals often changes a share by 10 to 60% of itself, and typically moves a centre by 0.1 eV, or by 0.3 for an early metal's d and 0.7 for a metal's p."}, "notes": ["Our DFT code projects the states on free atoms' orbitals, made orthogonal by Löwdin's method, and our own script averages over energy, so counts and shares are approximate.", "A shell's centre is the mean energy of the middle 80% of its filled states, over all its element's atoms, and its marks are the means around their 10% and 90% points. Its count includes its share of the bonds, so a formally empty shell has one too.", "In our tests against measurement (in arXiv:1505.05245 and arXiv:2007.11150), r²SCAN put the d states of Zn and Cd 1.6 to 3.2 eV too high.", "Energies are from the Fermi level, and states are counted down to −17 eV. A shell may have gaps between its marks, so its centre is a mean and needn't be a level. Weight in a distant band can pull a mark far out, and the centre too.", "Densities of states are of both spins, and are converged to about 5%, except beside narrow peaks and in dips. Those at the Fermi level are averaged over about 0.1 eV, so beside a steep edge they take in its tail.", "The rest of the states lies in shells that aren't named, such as most elements' outer s, or in no orbital, as between the atoms. Most metals' empty p shells aren't projected on, so their neighbours' counts and shares take in part of that weight."], "structure": {"cell": {"a": 5.134, "c": 8.108}, "sites": [["Nb", "4f", "1/3", "2/3", 0.0664], ["Zn", "2a", 0, 0, 0], ["Al", "6h", 0.8288, 0.6576, 0.25]], "relaxed_in": "r²SCAN", "starting_structure": "a calculated one from the Alexandria database"}, "values": {"filled_shells": {"Nb 4d": {"electrons_per_atom": 4.5, "centre_eV": -2.2, "lower_mark_eV": -5.3, "upper_mark_eV": -0.7}, "Zn 3d": {"electrons_per_atom": 9.9, "centre_eV": -8.35, "lower_mark_eV": -8.6, "upper_mark_eV": -8.0}, "Al 3p": {"electrons_per_atom": 2.5, "centre_eV": -4.23, "lower_mark_eV": -8.4, "upper_mark_eV": -1.6}}, "states_at_the_fermi_level_per_eV_per_atom": 0.29, "mean_states_per_eV_per_atom_in_ranges_from_the_fermi_level": {"−1.5 to 0 eV": 0.45, "−0.3 to 0 eV": 0.33, "0 to 0.3 eV": 0.38, "0 to 1.5 eV": 0.51}, "shares_at_the_fermi_level_percent": {"Nb 4d": 74, "Al 3p": 17, "Zn 3d": 1, "the rest": 8}, "states_at_the_fermi_level_per_eV_per_atom_of_its_element": {"Nb 4d": 0.64, "Zn 3d": 0.009, "Al 3p": 0.097}}, "ground_state": {"method": "r²SCAN", "program": "our DFT code", "energy_above_hull_meV_per_atom": 25, "magnetic_order": "none"}, "notes_on_the_results": {"notes": ["Within 1.5 eV of the Fermi level the density of states, per eV and atom and averaged over about 0.1 eV, is highest (1.04) at −1.40 eV. Within 1.5 eV of the Fermi level it is lowest (0.11) at −0.60 eV."]}, "run_times": {"this_property": ["Our DFT code, r²SCAN single point with density of states (12 atoms, 320 k-points, 1,800-point k-mesh for the density of states): 12 s on 16 vCPUs (AMD EPYC)."]}}